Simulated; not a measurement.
{"formula": "Lu2CCl2", "space_group": "R-3m", "property": "band gap", "method": {"name": "HSE06, without phonons or spin–orbit coupling, but for the values that name the coupling", "program": "dft", "known_error": "In our tests on 150 semiconductors to which it gave 1 to 4 eV, HSE06 missed the measured gap by 0.3 eV on average, and was up to about 1 eV too narrow in ionic ones."}, "notes": ["Coordinates of k are in the reciprocal axes of the conventional cell."], "structure": {"cell": {"a": 3.577, "c": 27.098}, "sites": [["Lu", "6c", 0, 0, 0.3809], ["C", "3a", 0, 0, 0], ["Cl", "6c", 0, 0, 0.2223]], "relaxed_in": "r²SCAN+rVV10", "starting_structure": "a calculated one from the Materials Project"}, "values": {"band_gap_eV": 1.7, "gap_type": "indirect", "valence_top_at": "Γ", "conduction_bottom_at": "zone-boundary point k = (0.5, 0, 0.5)", "least_direct_gap_eV": 1.85, "least_direct_gap_at": "zone-boundary point k = (0.5, 0, 0.5)", "band_gap_with_spin_orbit_eV": 1.68}, "ground_state": {"method": "r²SCAN+rVV10", "program": "dft", "energy_above_hull_meV_per_atom": 0, "band_gap_eV": 1.17, "magnetic_order": "none"}, "notes_on_the_results": {"notes": ["The gap with spin–orbit coupling is HSE06's, less the 0.02 eV that the coupling takes from the gap in r²SCAN on this structure."]}, "run_times": {"this_property": ["HSE06 single point with band energies (5 atoms, 169 k-points, bands at 5 k-points): 22 s on 16 vCPUs (Intel Xeon).", "r²SCAN single point, 2 runs (5 atoms): 5 s (100 k-points) and 9 s (432 k-points) on 4 vCPUs (AMD EPYC).", "r²SCAN single point with band energies, 3 runs (5 atoms, 100 k-points): from 6 s (bands at 20 k-points) to 8 s (bands at 89 k-points) on 4 vCPUs (AMD EPYC), summing to 20 s.", "r²SCAN+SOC single point with band energies (5 atoms, 100 k-points, with a search for the band edges over many further k-points): 8 s on 16 vCPUs (AMD EPYC).", "Together these used 10 vCPU-minutes.", "Of these, the runs added for a study of the band edges with spin–orbit coupling (methods run: r²SCAN, r²SCAN+SOC) used 4.4 vCPU-minutes.", "A calculation may also rest on runs that weren't added for it."]}}